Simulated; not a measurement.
{"formula": "V5O9", "space_group": "P-1", "property": "vacancy", "of": {"defect": "O vacancy", "charge": 0}, "method": {"name": "r²SCAN+U (U = 1 eV on V) supercell, relaxed in a fixed cell", "program": "dft"}, "notes": ["Those differ slightly, which adds to the error of any difference between the runs, and can by itself fail a check.", "An element's sites are numbered in the order in which the structure lists them.", "The remaining notes are on the crystal's structure and ground state.", "r²SCAN+U can choose the wrong magnetic order, or give one to a crystal that really has none."], "caution": "The crystal's structure or ground state is in some doubt; see the notes after the results.", "structure": {"cell": {"a": 5.5, "b": 6.962, "c": 8.405, "alpha": 70.55, "beta": 74.75, "gamma": 71.83}, "sites": [["V", "1a", 0, 0, 0], ["V", "1c", 0, 0.5, 0], ["V", "2i", 0.2659, 0.1832, 0.5754], ["V", "2i", 0.2781, 0.6776, 0.5833], ["V", "2i", 0.3599, 0.6634, 0.1962], ["V", "2i", 0.3594, 0.1449, 0.2125], ["O", "2i", 0.0281, 0.688, 0.756], ["O", "2i", 0.0636, 0.7022, 0.4194], ["O", "2i", 0.0907, 0.696, 0.0789], ["O", "2i", 0.2526, 0.9631, 0.136], ["O", "2i", 0.2873, 0.9961, 0.7942], ["O", "2i", 0.3113, 0.9643, 0.4647], ["O", "2i", 0.3718, 0.3498, 0.9772], ["O", "2i", 0.4087, 0.3488, 0.3269], ["O", "2i", 0.419, 0.3679, 0.633]], "relaxed_in": "r²SCAN+U (U = 1 eV on V)", "starting_structure": "a measured one from the Crystallography Open Database"}, "values": {"formation_energy_with_its_atom_put_in_its_element_eV": null, "element_as": null, "change_of_net_moment_muB": null}, "ground_state": {"method": "r²SCAN+U", "program": "dft", "energy_above_hull_meV_per_atom": 1, "magnetic_order": "ferromagnetic"}, "notes_on_the_results": {"notes": ["Its energy isn't settled. The crystal itself has a lower form, into which the defect lets it relax. With the atom put back, the supercell of 84 atoms relaxes to 3 meV per atom under the crystal, or 0.24 eV in all. There O has moved furthest, by 0.11 Å, and to within 0.1 Å the space group is P1. In a metal, so small a gain may come from the sampling of k-points. It changes the moments of atoms over 5.0 Å away by up to 0.5 μB, so the supercell has left the crystal's magnetic state. In a supercell of 84 atoms that repeats every 9.0 Å, the calculation gave 3.98 eV for the vacancy on O5, against O₂'s fitted energy. The vacancy is set against the supercell relaxed without it, which lies 0.24 eV under the undistorted crystal. The cell's net moment changed by +2.00 μB. A lone vacancy's energy in this crystal may be very different, so nothing here counts as a value. A learned potential (PET-OMat) gave DFT its first guess.", "The remaining notes are on the crystal's structure and ground state.", "The crystal comes out as a metal with its U, which suits insulators: a U favours moments, and an order of charges or orbitals that would open a gap can be missed."]}, "run_times": {"this_property": ["The learned potential PET-OMat, relaxations of a supercell with a vacancy (83 atoms, 9 defect positions): 2.5 min on 16 vCPUs (AMD EPYC).", "r²SCAN+U relaxation in a fixed cell, 17 runs (18 k-points, spin-polarised): from 8.4 min (84 atoms, 9 steps) to 32 min (83 atoms, 28 steps) on 16 vCPUs, summing to 5.6 h.", "r²SCAN+U single point, 9 runs (spin-polarised): from 3.4 min to 6.8 min (both of those: 83 atoms, 18 k-points) on 16 vCPUs (AMD EPYC), summing to 45 min.", "r²SCAN+U single point (28 atoms, 54 k-points, spin-polarised): 1.8 min on 4 vCPUs (Intel Xeon 6975P-C).", "r²SCAN+U single point, 6 runs (210 k-points, spin-polarised): from 29 min to 51 min (both of those: 83 atoms) on 32 vCPUs (Intel Xeon), summing to 3.9 h.", "r²SCAN+U single point (83 atoms, 18 k-points, spin-polarised): 13 min on 16 vCPUs (AMD EPYC).", "Together these used 230 vCPU-hours.", "Its runs, timed or not, include those on the perfect crystal, but not any shared ones behind its element's energy."]}}